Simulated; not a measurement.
{"material": "amorphous SiZrO₄ on monolayer WSe₂", "family": "amorphous insulators on monolayer channels", "design": {"channel": "WSe2", "host": "Si", "guest": "Zr", "share": 0.5, "nitrogen": 0}, "what": "one periodic stack of amorphous SiZrO₄ and monolayer WSe₂, with two interfaces", "formula": "W12Zr21H8O88Se24Si21", "method": "A stack is periodic, with one perfect trigonal prismatic sheet of 12 formula units between the two faces of a film of the insulator. The film was melted and quenched alone by the learned potential PET-MAD, with every mass set to 25 u, and four hydrogens on each face, which extra anions balance (two H₂O in an oxide). Restraints kept it within 21 Å, the anions apart, and each hydrogen on an anion near its face. That potential, with D3's dispersion, laid the sheet on the film and set the stack's height. Then r²SCAN+rVV10 relaxed its atoms for up to about eight steps at Γ, and r²SCAN at one other k-point lined up the sheet and the film's middle by the potentials at their atoms. The insulator's edges are medians over 6 cells of the glass alone, which PET-MAD quenched and r²SCAN relaxed. They are from PBE0 with 1/ε∞ of exact exchange, in one snapshot of PET-MAD's zero-point and 300 K vibrations. The sheet is cut from the 2H crystal, as r²SCAN+rVV10 relaxes that. Its edges are the free sheet's in HSE06, each moved as spin–orbit coupling moves r²SCAN's. The code is our DFT code, but for the crystal, the spin–orbit shifts and the glass's ε∞, which are VASP's.", "check_against_measurements": {"summary": "This method failed its check, against 20 barriers for holes by photoemission on MoS₂ and WS₂ of one or more layers. A change of insulator was 1.31 eV off (root mean square), where 0.5 was allowed and predicting no change gives 1.28. The values were 1.0 eV off, and the worst, one each of TiO₂ and ZnO, 2.5 eV. Three changes of channel on silica were 0.95 eV off, against 0.57. Six conduction edges by internal photoemission were from 0.4 eV too low to 1.4 eV too high. These figures are from before hydrogen was tethered to the anions in the melt. The channel's gap, which the barrier for electrons subtracts, is unchecked, as are the density, the permittivity and the bonds.", "properties": {}}, "caveats": ["The barriers rest on the dipoles of the film's faces, which the potential and the assumed amount of hydrogen set, and the standard errors leave that out. The potential feels no long-range field, and nothing keeps a film unpolarised. So a stack's barriers are for the film's middle, between faces whose own can differ by 2 eV. An insulator that is grown on a sheet may meet it quite differently, and its screening of the sheet's gap isn't included.", "A stack has a gap if r²SCAN gives it over 0.3 eV at its one k-point. The others are averaged in, and the mean is unsound if they are the majority.", "By our own rule, a cell is partly crystallised if its cations' strongest Bragg peak is over half a perfect crystal's. Glassy ones have 0.15 to 0.4 of it, and some lie between.", "The hybrid's gaps of these glasses can miss those of real films by about 2 eV either way. Silica's is 9.9 eV against a measured 8.9 (Afanas'ev and Stesmans, 2000).", "The quick quench leaves defects in some films, such as molecules of water, or silicon with under four anions."], "against_photoemission": "This very pair wasn't compared. In the check's SiO₂ on multilayer WSe₂, the insulator's conduction edge over the channel's valence edge is 0.41 eV below one group's measured value. This design may miss by another amount.", "this_stack": {"electron_barrier_ev": 1.309, "hole_barrier_ev": 4.237, "r2scan_gap_at_one_k_point_ev": 2.292}, "mean_of_all_stacks": {"electron_barrier_ev": 1.36, "hole_barrier_ev": 4.186, "percent_with_a_gap": 100.0}, "partly_crystallised": false, "strongest_bragg_peak_of_the_cations": 0.225, "closest_pair_across_without_hydrogen": {"atoms": "Se–O", "angstrom": 2.91}, "hydrogens_on_no_anion": 0, "oxygens_with_two_or_more_hydrogens": 0, "silicons_with_under_four_anions": 0, "quench_ps": 14.1, "structure_from_learned_potential": {"lattice_angstrom": [[11.424, 0.0, 0.0], [-5.712, 9.894, 0.0], [0.0, 0.0, 26.086]], "sites_fractional": [["W", 0.1665, 0.6762, 0.0713], ["Se", 0.8336, 0.3437, 0.0074], ["Se", 0.8326, 0.3424, 0.1346], ["W", 0.3325, 0.0097, 0.0714], ["Se", 0.0002, 0.6769, 0.0077], ["Se", 0.9999, 0.6762, 0.1352], ["W", 0.1667, 0.1769, 0.0715], ["Se", 0.8346, 0.8427, 0.0082], ["Se", 0.8333, 0.8434, 0.1353], ["W", 0.3321, 0.5089, 0.0716], ["Se", 0.001, 0.1769, 0.0073], ["Se", 0.9998, 0.177, 0.135], ["W", 0.4995, 0.8432, 0.0711], ["Se", 0.1669, 0.5099, 0.0074], ["Se", 0.1659, 0.5097, 0.1353], ["W", 0.4997, 0.3442, 0.071], ["Se", 0.1664, 0.01, 0.0076], ["Se", 0.1665, 0.0101, 0.1353], ["W", 0.6671, 0.6764, 0.0715], ["Se", 0.3327, 0.3432, 0.0074], ["Se", 0.3338, 0.3434, 0.1355], ["W", 0.8349, 0.0101, 0.0709], ["Se", 0.4991, 0.6755, 0.0083], ["Se", 0.4997, 0.677, 0.1349], ["W", 0.6666, 0.1764, 0.0707], ["Se", 0.3331, 0.8433, 0.0075], ["Se", 0.3332, 0.8431, 0.1349], ["W", 0.8334, 0.5101, 0.0713], ["Se", 0.4987, 0.1763, 0.0077], ["Se", 0.5002, 0.178, 0.1339], ["W", 0.0005, 0.8435, 0.0717], ["Se", 0.6673, 0.5107, 0.0074], ["Se", 0.6667, 0.5097, 0.135], ["W", 0.0004, 0.3433, 0.0711], ["Se", 0.6668, 0.009, 0.0072], ["Se", 0.6679, 0.0099, 0.1337], ["O", 0.2519, 0.5831, 0.5314], ["Si", 0.7592, 0.2308, 0.6461], ["Zr", 0.9108, 0.5856, 0.4186], ["O", 0.18, 0.0801, 0.7938], ["O", 0.0675, 0.243, 0.8338], ["O", 0.9284, 0.9828, 0.6413], ["O", 0.4781, 0.2624, 0.3769], ["O", 0.6616, 0.9094, 0.7194], ["Zr", 0.5562, 0.3587, 0.7081], ["O", 0.1882, 0.3984, 0.3834], ["Si", 0.6539, 0.502, 0.588], ["O", 0.9576, 0.5494, 0.6969], ["O", 0.6089, 0.7547, 0.8096], ["Si", 0.0756, 0.6648, 0.6637], ["O", 0.6272, 0.6787, 0.4942], ["O", 0.2323, 0.3855, 0.2679], ["O", 0.4078, 0.1854, 0.7313], ["O", 0.0962, 0.1839, 0.446], ["O", 0.1598, 0.0352, 0.6946], ["Zr", 0.4238, 0.0557, 0.3997], ["O", 0.3239, 0.8568, 0.2809], ["Zr", 0.5554, 0.863, 0.6533], ["Zr", 0.3336, 0.4563, 0.5361], ["Si", 0.5588, 0.2813, 0.3226], ["O", 0.5778, 0.7515, 0.392], ["Si", 0.8774, 0.4426, 0.3041], ["O", 0.6601, 0.4543, 0.6452], ["Zr", 0.1887, 0.7165, 0.4739], ["O", 0.2537, 0.9842, 0.353], ["O", 0.1036, 0.2261, 0.664], ["Zr", 0.4305, 0.6019, 0.7649], ["O", 0.7178, 0.4659, 0.7623], ["O", 0.9546, 0.5745, 0.3415], ["Zr", 0.9866, 0.7674, 0.5573], ["Si", 0.8318, 0.0213, 0.6086], ["O", 0.6398, 0.2117, 0.6076], ["O", 0.4227, 0.4042, 0.6797], ["Si", 0.2581, 0.0628, 0.7454], ["O", 0.4358, 0.1199, 0.5424], ["O", 0.5293, 0.6377, 0.2626], ["O", 0.2105, 0.6162, 0.3409], ["O", 0.1951, 0.7653, 0.5516], ["O", 0.3345, 0.6626, 0.431], ["O", 0.0262, 0.1017, 0.2685], ["Zr", 0.1344, 0.4132, 0.7977], ["O", 0.132, 0.5861, 0.6234], ["O", 0.994, 0.3373, 0.7362], ["Si", 0.6375, 0.2152, 0.84], ["O", 0.5606, 0.8756, 0.4722], ["O", 0.0392, 0.5264, 0.805], ["O", 0.9397, 0.1279, 0.3635], ["O", 0.2174, 0.2072, 0.3406], ["O", 0.5075, 0.1182, 0.3128], ["O", 0.799, 0.0513, 0.8219], ["O", 0.4996, 0.6618, 0.6776], ["Si", 0.042, 0.073, 0.685], ["O", 0.906, 0.1076, 0.5586], ["Si", 0.2517, 0.6761, 0.5802], ["O", 0.8752, 0.2217, 0.4462], ["O", 0.5104, 0.3498, 0.2797], ["O", 0.6175, 0.1442, 0.4194], ["O", 0.794, 0.627, 0.5712], ["Si", 0.7467, 0.2448, 0.4528], ["O", 0.5168, 0.5289, 0.5894], ["O", 0.4452, 0.4698, 0.3672], ["O", 0.4367, 0.889, 0.3837], ["O", 0.8823, 0.4992, 0.2459], ["O", 0.9163, 0.328, 0.6337], ["O", 0.9598, 0.0498, 0.7376], ["O", 0.3262, 0.9325, 0.4698], ["O", 0.991, 0.6694, 0.4922], ["Si", 0.6238, 0.4638, 0.8108], ["O", 0.2488, 0.4852, 0.7291], ["Zr", 0.1005, 0.3938, 0.6668], ["O", 0.6917, 0.8835, 0.5896], ["O", 0.3124, 0.0696, 0.2475], ["O", 0.7596, 0.6211, 0.408], ["Si", 0.7207, 0.7491, 0.8491], ["O", 0.9085, 0.8835, 0.536], ["Si", 0.3349, 0.8514, 0.7287], ["Si", 0.4854, 0.8054, 0.4183], ["Zr", 0.1647, 0.7706, 0.332], ["Si", 0.9387, 0.1331, 0.4239], ["O", 0.1636, 0.9909, 0.5286], ["Zr", 0.0754, 0.2808, 0.3158], ["Zr", 0.583, 0.5961, 0.4231], ["O", 0.053, 0.8356, 0.292], ["O", 0.7215, 0.3578, 0.3249], ["Zr", 0.306, 0.2897, 0.4074], ["Zr", 0.9956, 0.0524, 0.8101], ["O", 0.4048, 0.7846, 0.7661], ["Si", 0.2013, 0.545, 0.3943], ["O", 0.2876, 0.4778, 0.6185], ["Zr", 0.8653, 0.407, 0.751], ["O", 0.5755, 0.32, 0.839], ["O", 0.5615, 0.0758, 0.8076], ["O", 0.7955, 0.3994, 0.4399], ["O", 0.6035, 0.3777, 0.5475], ["O", 0.0855, 0.5297, 0.4349], ["O", 0.6348, 0.1701, 0.8996], ["O", 0.7156, 0.2699, 0.7008], ["Zr", 0.4172, 0.4573, 0.2909], ["Si", 0.4327, 0.5215, 0.6444], ["O", 0.1156, 0.7585, 0.4083], ["O", 0.2786, 0.9351, 0.7591], ["Si", 0.5943, 0.2309, 0.551], ["Zr", 0.1619, 0.0313, 0.2953], ["Zr", 0.7137, 0.8672, 0.5088], ["Zr", 0.6139, 0.9375, 0.7859], ["O", 0.9485, 0.3512, 0.3028], ["O", 0.8739, 0.8593, 0.8365], ["O", 0.4511, 0.9394, 0.687], ["O", 0.2053, 0.7324, 0.7009], ["O", 0.7475, 0.0784, 0.6432], ["O", 0.5087, 0.4688, 0.7751], ["O", 0.6957, 0.5938, 0.8475], ["O", 0.7898, 0.2994, 0.8174], ["Zr", 0.0466, 0.0859, 0.5169], ["Si", 0.4114, 0.0123, 0.2662], ["O", 0.6955, 0.216, 0.5125], ["Si", 0.3117, 0.0476, 0.5024], ["O", 0.8676, 0.9948, 0.4592], ["O", 0.319, 0.534, 0.8251], ["O", 0.3997, 0.7643, 0.6034], ["O", 0.3294, 0.1477, 0.4541], ["O", 0.4021, 0.4416, 0.4661], ["O", 0.2027, 0.271, 0.5417], ["O", 0.0379, 0.7587, 0.631], ["O", 0.5255, 0.0305, 0.2239], ["O", 0.6838, 0.7776, 0.9063], ["H", 0.5131, 0.7126, 0.2626], ["H", 0.9317, 0.0343, 0.2706], ["H", 0.8706, 0.5769, 0.2449], ["H", 0.6125, 0.1089, 0.2297], ["H", 0.6847, 0.2419, 0.9238], ["H", 0.8196, 0.144, 0.8278], ["H", 0.5959, 0.7143, 0.9196], ["H", 0.0534, 0.5976, 0.8281]]}, "structure_after_r2scan": {"lattice_angstrom": [[11.424, 0.0, 0.0], [-5.712, 9.894, 0.0], [0.0, 0.0, 26.086]], "sites_fractional": [["W", 0.1708, 0.6912, 0.0713], ["Se", 0.8374, 0.3586, 0.0068], ["Se", 0.8367, 0.3566, 0.1347], ["W", 0.3368, 0.0246, 0.0716], ["Se", 0.0041, 0.6915, 0.0074], ["Se", 0.0041, 0.6909, 0.1355], ["W", 0.1712, 0.1918, 0.0715], ["Se", 0.8394, 0.858, 0.0075], ["Se", 0.8381, 0.8589, 0.1356], ["W", 0.3362, 0.5239, 0.0718], ["Se", 0.0055, 0.1919, 0.0068], ["Se", 0.0041, 0.1921, 0.1351], ["W", 0.5039, 0.859, 0.0712], ["Se", 0.1711, 0.525, 0.0071], ["Se", 0.1694, 0.5241, 0.1357], ["W", 0.5045, 0.3597, 0.0715], ["Se", 0.1706, 0.0248, 0.0075], ["Se", 0.1704, 0.0249, 0.1357], ["W", 0.6718, 0.692, 0.0715], ["Se", 0.3375, 0.3585, 0.0075], ["Se", 0.3378, 0.3584, 0.136], ["W", 0.839, 0.025, 0.0706], ["Se", 0.5029, 0.6904, 0.0083], ["Se", 0.504, 0.6923, 0.1352], ["W", 0.6707, 0.191, 0.0705], ["Se", 0.3371, 0.8586, 0.0072], ["Se", 0.3368, 0.8575, 0.1353], ["W", 0.837, 0.5245, 0.0713], ["Se", 0.5025, 0.1921, 0.0076], ["Se", 0.5048, 0.1929, 0.1348], ["W", 0.0046, 0.8582, 0.0717], ["Se", 0.671, 0.5256, 0.0072], ["Se", 0.6714, 0.5254, 0.1358], ["W", 0.0041, 0.3581, 0.0708], ["Se", 0.6713, 0.0238, 0.0066], ["Se", 0.6734, 0.025, 0.1339], ["O", 0.2505, 0.5778, 0.5314], ["Si", 0.7577, 0.2263, 0.6469], ["Zr", 0.9095, 0.5816, 0.4186], ["O", 0.1794, 0.0763, 0.7939], ["O", 0.0667, 0.2388, 0.8337], ["O", 0.9269, 0.9781, 0.6422], ["O", 0.4761, 0.2599, 0.3774], ["O", 0.6615, 0.8981, 0.7188], ["Zr", 0.5547, 0.3547, 0.7075], ["O", 0.1861, 0.3935, 0.3846], ["Si", 0.6522, 0.4978, 0.5878], ["O", 0.9639, 0.5467, 0.6986], ["O", 0.6066, 0.7516, 0.8094], ["Si", 0.0762, 0.6616, 0.6633], ["O", 0.6257, 0.6744, 0.4942], ["O", 0.2358, 0.3879, 0.2714], ["O", 0.4065, 0.1823, 0.7316], ["O", 0.0953, 0.1813, 0.4469], ["O", 0.1582, 0.0318, 0.6947], ["Zr", 0.4222, 0.0526, 0.3995], ["O", 0.326, 0.8551, 0.2822], ["Zr", 0.5552, 0.8564, 0.6532], ["Zr", 0.3325, 0.4511, 0.5352], ["Si", 0.5584, 0.2788, 0.3234], ["O", 0.5764, 0.7478, 0.3925], ["Si", 0.8755, 0.4393, 0.3047], ["O", 0.6613, 0.4529, 0.6452], ["Zr", 0.1875, 0.714, 0.4736], ["O", 0.2516, 0.9798, 0.354], ["O", 0.1016, 0.2227, 0.6641], ["Zr", 0.4305, 0.6011, 0.7645], ["O", 0.7185, 0.4635, 0.7617], ["O", 0.9544, 0.5713, 0.342], ["Zr", 0.9842, 0.7627, 0.5571], ["Si", 0.8325, 0.0188, 0.6091], ["O", 0.6372, 0.2067, 0.6087], ["O", 0.4179, 0.3935, 0.6777], ["Si", 0.2568, 0.0591, 0.7453], ["O", 0.4346, 0.1142, 0.5431], ["O", 0.5389, 0.6413, 0.2631], ["O", 0.2104, 0.613, 0.342], ["O", 0.1934, 0.7598, 0.5516], ["O", 0.3336, 0.6583, 0.432], ["O", 0.031, 0.1031, 0.2671], ["Zr", 0.1342, 0.4082, 0.7977], ["O", 0.1292, 0.5803, 0.6228], ["O", 0.9926, 0.3321, 0.7366], ["Si", 0.6311, 0.21, 0.838], ["O", 0.5593, 0.8717, 0.4728], ["O", 0.0373, 0.5195, 0.8068], ["O", 0.9393, 0.1244, 0.3642], ["O", 0.2102, 0.1983, 0.3421], ["O", 0.5067, 0.1153, 0.3142], ["O", 0.7978, 0.0469, 0.8219], ["O", 0.4972, 0.6539, 0.6771], ["Si", 0.0405, 0.0702, 0.6857], ["O", 0.9085, 0.107, 0.5597], ["Si", 0.25, 0.6701, 0.58], ["O", 0.8733, 0.2168, 0.4471], ["O", 0.5116, 0.3475, 0.2803], ["O", 0.6153, 0.141, 0.4208], ["O", 0.7909, 0.6231, 0.5699], ["Si", 0.7455, 0.2409, 0.4538], ["O", 0.515, 0.5238, 0.589], ["O", 0.4427, 0.4664, 0.3665], ["O", 0.4334, 0.8841, 0.3845], ["O", 0.8772, 0.4926, 0.2465], ["O", 0.9144, 0.3247, 0.634], ["O", 0.9595, 0.0491, 0.7385], ["O", 0.3254, 0.9285, 0.47], ["O", 0.9897, 0.6672, 0.4921], ["Si", 0.6219, 0.4609, 0.8093], ["O", 0.2482, 0.4819, 0.7285], ["Zr", 0.0992, 0.3912, 0.6671], ["O", 0.6926, 0.8808, 0.5899], ["O", 0.3127, 0.0668, 0.2491], ["O", 0.7578, 0.6163, 0.4081], ["Si", 0.7179, 0.7451, 0.8489], ["O", 0.9071, 0.8806, 0.5369], ["Si", 0.3376, 0.8511, 0.7278], ["Si", 0.4837, 0.8014, 0.4188], ["Zr", 0.1671, 0.7681, 0.3321], ["Si", 0.938, 0.1296, 0.4245], ["O", 0.1626, 0.9864, 0.5286], ["Zr", 0.0734, 0.2765, 0.3156], ["Zr", 0.5808, 0.5913, 0.4225], ["O", 0.0557, 0.8304, 0.2916], ["O", 0.7211, 0.3545, 0.3272], ["Zr", 0.3039, 0.2851, 0.4067], ["Zr", 0.9952, 0.0472, 0.811], ["O", 0.4045, 0.7814, 0.7652], ["Si", 0.2006, 0.5406, 0.3951], ["O", 0.2851, 0.4733, 0.6181], ["Zr", 0.8648, 0.4028, 0.7522], ["O", 0.5692, 0.3149, 0.8363], ["O", 0.5622, 0.0746, 0.8029], ["O", 0.7952, 0.3962, 0.4414], ["O", 0.6015, 0.3721, 0.5479], ["O", 0.0844, 0.5265, 0.4354], ["O", 0.6198, 0.1564, 0.8965], ["O", 0.7157, 0.2654, 0.7017], ["Zr", 0.4233, 0.4605, 0.2893], ["Si", 0.4291, 0.5137, 0.6439], ["O", 0.114, 0.7554, 0.4089], ["O", 0.2778, 0.9315, 0.7582], ["Si", 0.593, 0.2256, 0.5518], ["Zr", 0.1594, 0.0264, 0.2949], ["Zr", 0.7122, 0.8621, 0.5089], ["Zr", 0.6156, 0.9357, 0.7844], ["O", 0.9475, 0.3483, 0.3039], ["O", 0.8711, 0.8533, 0.835], ["O", 0.4584, 0.9404, 0.6877], ["O", 0.2119, 0.7358, 0.697], ["O", 0.7474, 0.0745, 0.644], ["O", 0.5097, 0.4678, 0.7721], ["O", 0.6917, 0.5896, 0.8465], ["O", 0.7864, 0.2986, 0.8185], ["Zr", 0.0464, 0.0824, 0.5173], ["Si", 0.4131, 0.0105, 0.2666], ["O", 0.696, 0.212, 0.5138], ["Si", 0.3111, 0.0435, 0.5026], ["O", 0.8674, 0.9906, 0.4596], ["O", 0.3198, 0.5295, 0.8243], ["O", 0.3979, 0.759, 0.6037], ["O", 0.3293, 0.1441, 0.4545], ["O", 0.4016, 0.4372, 0.4658], ["O", 0.2044, 0.2653, 0.5421], ["O", 0.033, 0.7518, 0.6309], ["O", 0.5262, 0.0283, 0.2245], ["O", 0.6845, 0.776, 0.906], ["H", 0.5259, 0.7162, 0.2551], ["H", 0.9394, 0.0418, 0.2565], ["H", 0.8718, 0.5738, 0.244], ["H", 0.611, 0.1115, 0.226], ["H", 0.652, 0.2221, 0.9236], ["H", 0.8186, 0.1374, 0.832], ["H", 0.5956, 0.7192, 0.9201], ["H", 0.027, 0.5586, 0.838]]}, "definitions": "The barrier for holes is the channel's valence edge less the insulator's, and that for electrons is the insulator's conduction edge less the channel's. By our own rule, the glass's valence edge passes over one filled level for every 20 anions, which in oxides usually puts it 0.2 to 0.7 eV under the highest, and with nitrogen can put it further. Its conduction edge passes over up to as many empty levels that are spread over fewer than ten atoms.", "run_times": ["r²SCAN and HSE06 on the channel in our DFT code, 2 runs (3 to 12 atoms): 24 to 45 s each on 16 vCPUs (AMD EPYC, Intel Xeon).", "melt, quench and vibrations of the glass with PET-MAD, 6 runs (108 atoms): 3,154 to 3,234 s each on 4 vCPUs (AMD EPYC).", "r²SCAN relaxation of the glass in our DFT code, 6 runs (108 atoms): 109 to 678 s each on 16 vCPUs (AMD EPYC, Intel Xeon).", "levels of the glass in our DFT code, once with HSE06 and twice with dielectric-dependent PBE0, 6 runs (108 atoms): 219 to 726 s each on 16 vCPUs (AMD EPYC, Intel Xeon).", "melt and quench of the film with PET-MAD, 16 runs (138 atoms): 2,340 to 4,537 s each on 4 vCPUs (AMD EPYC).", "relaxation of the sheet on the film with PET-MAD and D3, 16 runs (174 atoms): 453 to 1,020 s each on 4 vCPUs (AMD EPYC).", "r²SCAN+rVV10 relaxation of the stack in our DFT code, 15 runs (174 atoms): 90 to 253 s each on 16 vCPUs (AMD EPYC, Intel Xeon).", "r²SCAN+rVV10 relaxation of the stack in our DFT code, with no result as it stopped with an error, 2 runs: 234 to 244 s each on 16 vCPUs (AMD EPYC)."]}